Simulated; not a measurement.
{"formula": "Mg2C", "space_group": "Fm-3m", "property": "vacancy", "of": {"defect": "Mg vacancy", "charge": 0}, "method": {"name": "r²SCAN supercell, relaxed in a fixed cell", "program": "dft", "known_error": "In 25 pure metals the vacancy's energy was 0.3 eV from the measured one on average and up to 1.1 eV off, and five vacancies other than O's in compounds with a gap were 0.2 to 1.1 eV too low; no alloy or metallic compound was checked, and of magnetic compounds only two oxides, whose O vacancies were 0.3 and 0.9 eV too high."}, "notes": ["It is in a supercell of 60 atoms that repeats every 10.1 Å.", "This functional tends to spread holes that may really be localised, with a distortion and a deep level, and no starting structure was made to localise one.", "Only the neutral defect was calculated, though in a crystal with a gap a charged one may cost less.", "The remaining notes are on the crystal's structure and ground state.", "The gap in r²SCAN is typically 20 to 30% too narrow, by our tests."], "caution": "Some of these results are doubtful; see the notes after them.", "structure": {"cell": {"a": 5.422}, "sites": [["Mg", "8c", 0.25, 0.25, 0.25], ["C", "4a", 0, 0, 0]], "relaxed_in": "r²SCAN", "starting_structure": "a calculated one from the Materials Cloud three-dimensional crystals database, as copied in the data set Massive Atomic Diversity"}, "values": {"formation_energy_with_its_atom_put_in_its_element_eV": 1.63, "the_same_with_no_atom_moved_eV": 3.79, "element_as": "hcp Mg (space group P6_3/mmc)", "change_of_net_moment_muB": 0.0}, "ground_state": {"method": "r²SCAN", "program": "dft", "energy_above_hull_meV_per_atom": 161, "magnetic_order": "none"}, "notes_on_the_results": {"notes": ["Relaxing moves the nearest atoms: 4 C by 0.16 Å outwards on average; 6 Mg by 0.24 to 0.40 Å inwards. The distances that shorten by 0.4 Å or more, to under 3.6 Å, are 4 Mg–Mg from 3.83 to 3.27 Å and 8 Mg–Mg from 3.83 to 3.38 Å.", "The crystal's gap in r²SCAN is 1.11 eV, and the vacancy leaves 2.0 holes in the valence band or near it. Electrons or holes crowd the band of so small a cell, and an estimate of that, 0.23 eV, has been taken off the energy. Even so, the vacancy's energy can lie 0.5 eV from a lone one's.", "A learned potential (PET-OMat) gave DFT its first guess, and found no other low minimum by pushing the atoms around this vacancy. From the undistorted crystal, DFT reached the same energy.", "The crystal lies above a mixture that has elemental Mg, so Mg's chemical potential in it may be above the element's, which would raise the energy by as much."]}, "run_times": {"this_property": ["The learned potential PET-OMat, relaxations of a supercell with a vacancy (59 atoms, 1 defect position): 27 s on 16 vCPUs (Intel Xeon).", "r²SCAN relaxation in a fixed cell, 3 runs (2×2×2 k-mesh): from 12 s (59 atoms, 4 steps) to 22 s (60 atoms, 5 steps) on 16 vCPUs (AMD EPYC), summing to 51 s.", "r²SCAN single point, 5 runs (59 atoms): from 14 s to 21 s (both of those: 2×2×2 k-mesh, spin-polarised) on 16 vCPUs (AMD EPYC), summing to 84 s.", "r²SCAN single point, 3 runs: from 3 s (3 atoms, 540 k-points) to 18 s (59 atoms, 2×2×2 k-mesh) on 4 vCPUs (AMD EPYC), summing to 25 s.", "Together these used 45 vCPU-minutes.", "Its runs, timed or not, include those on the perfect crystal, but not any shared ones behind its element's energy."]}}